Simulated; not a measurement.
{"formula": "K3La2ScS6", "space_group": "C2/m", "property": "electric field gradients and quadrupole couplings", "method": {"name": "r²SCAN+rVV10", "program": "dft", "known_error": "In our tests on 74 crystals, 83 quadrupole couplings of various elements lay typically 10% from the measured ones, and within 25% four times in five, though small ones can be far off."}, "notes": ["The gradients are for atoms at rest. Vzz is the tensor's principal value of largest size. A coupling is the size of eQVzz/h, for the isotope's tabulated quadrupole moment Q (Stone, IAEA, INDC(NDS)-0833, 2021). A site's number counts its element's sites in the structure's order.", "The remaining notes are on the crystal's structure and ground state.", "The gap in r²SCAN+rVV10 is typically 20 to 30% too narrow, by our tests."], "structure": {"cell": {"a": 7.142, "b": 12.373, "c": 7.638, "beta": 108.26}, "sites": [["K", "2a", 0, 0, 0], ["K", "4g", 0, 0.3313, 0], ["La", "4h", 0, 0.1665, 0.5], ["Sc", "2d", 0, 0.5, 0.5], ["S", "4i", 0.2598, 0, 0.7048], ["S", "8j", 0.2232, 0.3453, 0.7053]], "relaxed_in": "r²SCAN+rVV10", "starting_structure": "a calculated one from the Alexandria database"}, "values": {"sites": {"K1": {"Vzz_1e21_V_per_m2": -2.16, "asymmetry": 0.45, "isotope": "39K", "quadrupole_coupling_size_MHz": 3.15, "highest_NQR_line_MHz": 1.63}, "K2": {"Vzz_1e21_V_per_m2": -1.76, "asymmetry": 0.0, "isotope": "39K", "quadrupole_coupling_size_MHz": 2.57, "highest_NQR_line_MHz": 1.29}, "La": {"Vzz_1e21_V_per_m2": 7.14, "asymmetry": 0.02, "isotope": "139La", "quadrupole_coupling_size_MHz": 35.6, "highest_NQR_line_MHz": 7.62}, "Sc": {"Vzz_1e21_V_per_m2": 0.22, "asymmetry": 0.59, "Vzz_axis": "at 51° to its shortest bond (to S)", "isotope": "45Sc", "quadrupole_coupling_size_MHz": 1.18, "highest_NQR_line_MHz": 0.243}, "S1": {"Vzz_1e21_V_per_m2": 2.37, "asymmetry": 0.07, "isotope": "33S", "quadrupole_coupling_size_MHz": 3.98, "highest_NQR_line_MHz": 1.99}, "S2": {"Vzz_1e21_V_per_m2": 2.38, "asymmetry": 0.11, "isotope": "33S", "quadrupole_coupling_size_MHz": 3.99, "highest_NQR_line_MHz": 2.0}}}, "ground_state": {"method": "r²SCAN+rVV10", "program": "dft", "energy_above_hull_meV_per_atom": 28, "magnetic_order": "none"}, "run_times": {"this_property": ["r²SCAN+rVV10 single point with electric field gradients (12 atoms, 135 k-points): 11 s on 16 vCPUs (Intel Xeon)."]}}